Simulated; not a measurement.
{"formula": "BaTiSe3", "space_group": "P6_3/mmc", "property": "Seebeck coefficient against doping and temperature", "of": {"carriers": "electrons"}, "method": {"name": "Boltzmann equation at a constant relaxation time, on r²SCAN's bands with spin–orbit coupling and without rVV10", "program": "The DFT code and BoltzTraP2 26.3.1", "known_error": "In our tests on six undoped semimetals at 300 K, it had the wrong sign in four, and missed the measured coefficients by 9 to 177 μV/K. In later tests with the DFT code on ScAs and WSi₂, whose bands overlap by over 1 eV, it had the right signs, and missed their small coefficients by up to 7 μV/K. Our only test on a doped crystal whose bands overlap by over 0.1 eV in r²SCAN was Cu₃SbSe₄, which is really a semiconductor, and there it missed measured coefficients by up to 340 μV/K."}, "notes": ["BoltzTraP2 interpolated the bands from 581 k-points that symmetry leaves distinct, and misses further points near the edges by about 1 meV.", "Each mass is that of one parabolic band with as many electrons and the same conductivity or Seebeck coefficient. Those are of the electrons alone, and count the undoped crystal's own among them.", "The values without an axis are for grains of all orientations side by side.", "While one sign of carrier conducts, the coefficient depends on how the relaxation time changes with energy, and not on its length. The second set of values has scattering in proportion to the density of states, which in doped crystals missed measurements by more, nearly always falling short, and sometimes had the wrong sign. Among undoped semimetals it had the measured sign in CoSi, NbP, NbAs, TaAs and ScAs, but on r²SCAN's bands not in Fe₂VAl.", "Doping only moves the Fermi level in the static crystal's bands, which is crude at 10²¹ per cm³. Phonon drag and polarons are left out, and whether the crystal can be so doped or so heated isn't calculated."], "caution": "Some of these results are doubtful; see the notes after them.", "structure": {"cell": {"a": 7.028, "c": 6.008}, "sites": [["Ba", "2c", "1/3", "2/3", 0.25], ["Ti", "2a", 0, 0, 0], ["Se", "6h", 0.8306, 0.6612, 0.25]], "relaxed_in": "r²SCAN+rVV10", "starting_structure": "a calculated one from the Materials Project"}, "values": {"net_doping_per_cm3": [1e+18, 1e+19, 1e+20, 1e+21], "seebeck_coefficient_microvolt_per_K": {"300 K": [-28, -28, -29, -15], "600 K": [-14, -14, -19, -23], "900 K": [13, 13, 8, -17]}, "seebeck_coefficient_with_scattering_by_density_of_states_microvolt_per_K": {"300 K": [-28, -28, -28, -29], "600 K": [-42, -43, -44, -43], "900 K": [-45, -45, -47, -47]}, "seebeck_coefficient_by_axis_microvolt_per_K": {"a": {"300 K": [44, 44, 45, 19], "600 K": [98, 97, 96, 52], "900 K": [134, 134, 133, 91]}, "c": {"300 K": [-68, -67, -63, -20], "600 K": [-75, -75, -74, -36], "900 K": [-56, -56, -57, -41]}}, "conductivity_over_relaxation_time_1e18_per_ohm_m_s": {"300 K": [32, 32, 34, 50], "600 K": [37, 37, 38, 49], "900 K": [44, 44, 44, 49]}, "conductivity_over_relaxation_time_by_axis_1e18_per_ohm_m_s": {"a": {"300 K": [17, 17, 16, 8.6], "600 K": [20, 20, 18, 10], "900 K": [24, 24, 22, 13]}, "c": {"300 K": [62, 63, 70, 130], "600 K": [71, 71, 76, 130], "900 K": [83, 83, 86, 120]}}, "undoped_seebeck_coefficient_microvolt_per_K": {"300 K": -28, "600 K": -13, "900 K": 13}, "undoped_seebeck_coefficient_with_scattering_by_density_of_states_microvolt_per_K": {"300 K": -28, "600 K": -42, "900 K": -45}, "undoped_seebeck_coefficient_by_axis_microvolt_per_K": {"a": {"300 K": 44, "600 K": 98, "900 K": 134}, "c": {"300 K": -68, "600 K": -75, "900 K": -56}}, "undoped_conductivity_over_relaxation_time_1e18_per_ohm_m_s": {"300 K": 32, "600 K": 37, "900 K": 44}, "undoped_conductivity_over_relaxation_time_by_axis_1e18_per_ohm_m_s": {"a": {"300 K": 17, "600 K": 20, "900 K": 24}, "c": {"300 K": 62, "600 K": 71, "900 K": 83}}, "undoped_carriers_of_each_sign_per_cm3": {"300 K": 2.6e+20, "600 K": 3.7e+20, "900 K": 5.2e+20}, "fermi_level_above_the_conduction_band_bottom_eV": {"300 K": [0.09, 0.09, 0.1, 0.22], "600 K": [0.09, 0.1, 0.11, 0.22], "900 K": [0.11, 0.11, 0.12, 0.23]}, "conductivity_mass_in_electron_masses": {"300 K": [0.34, 0.34, 0.36, 0.58], "600 K": [0.44, 0.44, 0.46, 0.65], "900 K": [0.56, 0.56, 0.57, 0.74]}, "seebeck_mass_in_electron_masses": {"300 K": [1.2, 1.2, 1.2, 0.67], "600 K": [1.1, 1.1, 1.0, 0.69], "900 K": [0.91, 0.91, 0.9, 0.66]}, "highest_power_factor_over_relaxation_time_1e10_W_per_m_K2_s": {"300 K": 3.1, "600 K": 3.4, "900 K": 1.4}, "doping_at_that_power_factor_per_cm3": {"300 K": 3e+20, "600 K": 6e+20, "900 K": 1e+21}, "seebeck_coefficient_at_that_power_factor_microvolt_per_K": {"300 K": -28, "600 K": -28, "900 K": -17}, "overlap_of_these_bands_eV": 0.22}, "ground_state": {"method": "r²SCAN+rVV10", "program": "dft", "energy_above_hull_meV_per_atom": 5, "magnetic_order": "none"}, "notes_on_the_results": {"notes": ["The undoped crystal's own electrons and holes change the coefficient by 10 μV/K or more up to 10²⁰ per cm³ at 300 K, up to 10²¹ at 600 K and up to 10²¹ at 900 K, and the second set's often at heavier doping and lower temperature too. Those values, of which some even have their sign reversed, hang on the overlap, and on giving electrons and holes the same relaxation time. r²SCAN can close a real gap. HSE06 gives these bands no gap.", "The bands have an overlap of 0.22 eV, against an overlap of 0.17 eV without spin–orbit coupling. A narrow gap or an overlap can change much with the method, and these results with it.", "Within 0.3 eV of their bottom, the conduction bands have minima at M (3 valleys) and at a point near k = (0, 0, 0.2) (2 valleys, 0.18 eV higher). Here k is in the reciprocal axes of the conventional cell. Valleys with a barrier of under 15 meV between them count as one.", "If the real crystal has a gap, even HSE06 may leave it too narrow or closed, since the structure was relaxed without one, which can move the bonds that set it.", "The undoped values hang on the overlap, and the coefficient above all on the assumption that electrons and holes have the same relaxation time. At 900 K the two sets disagree even in its sign, so the bands alone don't settle it.", "The highest power factor is sought among the dopings of 10¹⁷ to 10²¹ per cm³ that give the coefficient the carriers' own sign, and leave the Fermi level within 0.5 eV of the overlap. At 900 K it is still rising at one of those limits. At 300, 600 and 900 K its coefficient is under 100 μV/K in size, so the carriers' own conduction of heat would leave a poor thermoelectric."]}, "run_times": {"this_property": ["r²SCAN single point, 2 runs (10 atoms): 12 s (4×4×4 k-mesh) and 24 s (392 k-points) on 4 vCPUs (AMD EPYC).", "r²SCAN single point with band energies, 2 runs (10 atoms, 252 k-points): 17 s (bands at 102 k-points) and 21 s (bands at 265 k-points) on 16 vCPUs (AMD EPYC).", "r²SCAN single point with band energies, 2 runs (10 atoms, 252 k-points): 23 s (bands at 21 k-points) and 24 s (bands at 29 k-points) on 4 vCPUs (AMD EPYC).", "r²SCAN+SOC single point with band energies, 4 runs (10 atoms, 252 k-points): from 22 s (bands at 24 k-points) to 84 s (bands at 244 k-points) on 16 vCPUs (AMD EPYC), summing to 3.6 min.", "BoltzTraP2, band interpolation and Boltzmann transport (10 atoms, 12 bands, 581 irreducible k-points): 15 s on 4 vCPUs (Intel Xeon).", "BoltzTraP2, band interpolation and search for valleys (10 atoms, 12 bands, 581 irreducible k-points): 13 s on 4 vCPUs (Intel Xeon).", "Together these used 75 vCPU-minutes."]}}